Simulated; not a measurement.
{"formula": "CoFeSbO6", "space_group": "P-31c", "property": "a calculation that gave no result", "of": {"calculation": "magnetocrystalline anisotropy", "settings": {"functional": "r2SCAN", "self-consistent": false}}, "method": {"name": "magnetocrystalline anisotropy, for the crystal as relaxed in r²SCAN+U (U = 2.3 eV on Co and 2.5 eV on Fe)", "program": "dft"}, "notes": ["The remaining notes are on the crystal's structure and ground state.", "In our tests on oxides, the gap in r²SCAN with a U missed measured ones by 0.5 eV on average, and was about as often too wide as too narrow.", "r²SCAN+U can choose the wrong magnetic order, or give one to a crystal that really has none."], "structure": {"cell": {"a": 4.953, "c": 8.68}, "sites": [["Co", "2c", "1/3", "2/3", 0.25], ["Fe", "2b", 0, 0, 0], ["Sb", "2d", "2/3", "1/3", 0.25], ["O", "12i", 0.0165, 0.3528, 0.1306]], "relaxed_in": "r²SCAN+U (U = 2.3 eV on Co and 2.5 eV on Fe)", "starting_structure": "a calculated one from the Alexandria database"}, "ground_state": {"method": "r²SCAN+U", "program": "dft", "energy_above_hull_meV_per_atom": 117, "magnetic_order": "ferromagnetic"}, "notes_on_the_results": {"notes": ["The anisotropy is not settled, since the spins' response to spin–orbit coupling comes out unstable. An unstable response may be the method's fault, or the calculated collinear order may be no minimum."]}, "run_times": {"this_calculation": ["r²SCAN single point with force-theorem magnetic anisotropy, stopped by an error, 3 runs (18 atoms, 75 k-points, spin-polarised): 23 to 39 s each on 16 vCPUs (AMD EPYC), summing to 87 s."]}}